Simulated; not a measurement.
{"formula": "SrCuSb", "space_group": "P-6m2", "property": "relaxed structure and formation energy", "method": {"name": "r²SCAN+rVV10", "program": "dft"}, "notes": ["A learned potential took the relaxation's first steps, and DFT finished it. No distortion of lower symmetry was looked for, except any that an order of spins or orbitals brings, so the crystal may be unstable against one.", "The values with spin–orbit coupling rest on a further run, with no atom moved. All the others leave it out.", "The hull is built from a list of measured and predicted phases of these elements, in the same method. Most of those were relaxed by a learned potential and then loosely by DFT, which in a few left the potential's cell as it was.", "In our tests the cohesive energies of 22 transition metals missed by 0.4 eV per atom on average, and a compound carries its elements' errors in proportion.", "The states at the Fermi level are averaged over about 0.1 eV.", "The formation energy is relative to fcc Sr (ferromagnetic in r²SCAN+rVV10, unlike the real metal; the moments lower that metal by about 8 meV per Sr atom), fcc Cu and rhombohedral Sb."], "structure": {"cell": {"a": 4.444, "c": 4.551}, "sites": [["Sr", "1a", 0, 0, 0], ["Cu", "1d", "1/3", "2/3", 0.5], ["Sb", "1f", "2/3", "1/3", 0.5]], "relaxed_in": "r²SCAN+rVV10", "before_relaxation": {"source": "a calculated one from the Alexandria database", "space_group": "P-6m2", "cell": {"a": 4.495, "c": 4.599}, "sites": [["Sr", "1a", 0, 0, 0], ["Cu", "1d", "1/3", "2/3", 0.5], ["Sb", "1f", "2/3", "1/3", 0.5]]}}, "values": {"formation_energy_eV_per_atom": -0.794, "energy_above_hull_meV_per_atom": 36, "cohesive_energy_eV_per_atom": 3.75, "band_gap_eV": 0.0, "states_at_fermi_level_per_eV_per_atom": 0.21, "unenhanced_sommerfeld_coefficient_mJ_per_K2_per_mol_of_atoms": 0.49, "density_g_per_cm3": 5.82, "volume_Å3_per_atom": 25.95, "magnetic_order": "none", "formation_energy_with_spin_orbit_eV_per_atom": -0.794, "band_gap_with_spin_orbit_eV": 0.0, "states_at_fermi_level_with_spin_orbit_per_eV_per_atom": 0.21, "dimensions_of_bonding": 3, "is_polar": false, "nearest_neighbours_Å": {"Cu–Sb": 2.57, "Sr–Sb": 3.43}, "neighbours": {"Sr": "6 Sb at 3.43 Å and 6 Cu at 3.43 Å", "Cu": "3 Sb at 2.57 Å and 6 Sr at 3.43 Å", "Sb": "3 Cu at 2.57 Å and 6 Sr at 3.43 Å"}, "lowest_mixture_of_other_formulas": [{"formula": "SrSb", "space_group": "P-62m", "share_of_atoms": 0.667, "formation_energy_eV_per_atom": -1.161, "structure_is_by_analogy": true}, {"formula": "Cu", "share_of_atoms": 0.333}], "energy_above_that_mixture_meV_per_atom": -20}, "notes_on_the_results": {"notes": ["The crystal lies 36 meV per atom above another structure of this formula, one from the Materials Project in space group P6_3/mmc. That structure has a formation energy of −0.830 eV per atom and 25.6 Å³ per atom, and is listed with 6 atoms in its primitive cell. On its own mesh of k-points, that structure's gap is 0.1 eV in r²SCAN+rVV10 (a full calculation, which looks between those k-points, may find it up to 1 eV narrower, or closed). The Materials Project or the COD lists a sample in that space group.", "No lower state came from starting with parallel spins.", "It has no gap, as the valence and conduction bands overlap, by at least 0.66 eV.", "With spin–orbit coupling it has no gap, as the valence and conduction bands overlap by at least 0.80 eV. Without it there is none, as they overlap by at least 0.66 eV. The two overlaps come from different k-points, so a change in them needn't all be the coupling's."], "on_the_method": {"known_error": "On compounds with a large volume per atom in our tests, it missed measured formation enthalpies by 0.06 eV per atom and volumes by 1.7% on average. Its competing phases and elements may have used any of our builds. Put on one zero, their energies agreed within 0.13 meV per atom in nine of ten, but about one magnetic run in fifty ended in another state."}}, "run_times": {"relaxation_and_ground_state": ["The learned potential PET-MAD, first guess at the structure, which DFT may not use (3 atoms): 11 s on 4 vCPUs (AMD EPYC).", "r²SCAN+rVV10 single point, 4 runs (3 atoms): from 6 s (5×5×5 k-mesh, spin-polarised) to 8 s (8×8×8 k-mesh, spin-polarised, light settings) on 4 vCPUs (AMD EPYC), summing to 27 s.", "r²SCAN+rVV10 relaxation (3 atoms, 648 k-points, 5 steps): 9 s on 4 vCPUs (AMD EPYC).", "r²SCAN+rVV10 relaxation (3 atoms, 15×15×15 k-mesh, 3 steps): 9 s on 16 vCPUs (AMD EPYC).", "r²SCAN+rVV10 single point with band energies, 3 runs (3 atoms, 9×9×9 k-mesh): from 7 s (bands at 16 k-points) to 9 s (bands at 236 k-points) on 4 vCPUs (AMD EPYC), summing to 23 s.", "r²SCAN+rVV10 single point with band energies (3 atoms, 9×9×9 k-mesh, bands at 692 k-points): 6 s on 16 vCPUs (AMD EPYC).", "r²SCAN+rVV10 single point with density of states (3 atoms, 13×13×13 k-mesh): 17 s on 4 vCPUs (AMD EPYC).", "r²SCAN+rVV10+SOC single point with density of states (3 atoms, 13×13×13 k-mesh): 15 s on 16 vCPUs (AMD EPYC).", "r²SCAN+rVV10+SOC single point with band energies (3 atoms, 13×13×13 k-mesh, bands at 10 k-points): 11 s on 16 vCPUs (AMD EPYC).", "Together these used 17 vCPU-minutes."]}}